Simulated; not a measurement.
{"formula": "La2GaAlO6", "space_group": "C2/m", "property": "quasiparticle band gap", "method": {"name": "G₀W₀ from r²SCAN, without phonons or spin–orbit coupling, but for the values that name the coupling", "program": "dft", "known_error": "In our tests on 25 oxides such as SnO₂, CaO and LaAlO₃, G₀W₀ from r²SCAN missed 12 measured band gaps by 0.4 eV on average, either way, and lay 0.3 above 13 edges of absorption."}, "notes": ["r²SCAN puts the empty f levels of La among the d levels and mixes the two, which GW on fixed orbitals can't undo. Where those states form the conduction bottom, the gap can come out too wide. In our tests on eleven such crystals, a start from HSE06 gave from 0.7 eV less to 0.5 more than one from r²SCAN, and 0.2 less in the median, where in other wide gaps it gives 0.2 to 0.5 more.", "For the gap with spin–orbit coupling, each band edge is moved as the coupling moves it in r²SCAN.", "Excitons absorb light below this gap: by some tens of meV in a covalent semiconductor, by up to several tenths of an eV in an oxide, and by 1 to 4 eV where molecular ions or separate groups, such as NO₂⁻ or VO₄³⁻, hold them.", "The DFT code gives the quasiparticle levels, and our own scripts extrapolate them in plane waves and k-points and interpolate them onto a denser mesh of k-points.", "Coordinates of k are in the reciprocal axes of the conventional cell."], "values": {"band_gap_eV": 5.96, "gap_type": "indirect", "valence_top_at": "zone-boundary point k = (0.5, 0.5, −0.5)", "conduction_bottom_at": "Γ", "least_direct_gap_eV": 6.1, "least_direct_gap_at": "Γ", "numerical_error_eV": 0.1, "quasiparticle_weight_at_valence_top": 0.78, "quasiparticle_weight_at_conduction_bottom": 0.84, "gap_between_the_same_states_in_r²SCAN_eV": 4.39, "gap_between_the_same_states_with_bare_exchange_eV": 14.2, "band_gap_with_spin_orbit_eV": 5.96, "least_direct_gap_with_spin_orbit_eV": 6.08}, "structure": {"cell": {"a": 9.402, "b": 5.424, "c": 5.46, "beta": 125.44}, "sites": [["La", "4i", 0.2499, 0, 0.747], ["Ga", "2a", 0, 0, 0], ["Al", "2d", 0, 0.5, 0.5], ["O", "4i", 0.2546, 0, 0.1967], ["O", "8j", 0.0304, 0.2542, 0.2853]], "relaxed_in": "r²SCAN", "starting_structure": "a calculated one from the Alexandria database"}, "ground_state": {"method": "r²SCAN", "program": "dft", "energy_above_hull_meV_per_atom": 4, "band_gap_eV": 4.39, "magnetic_order": "none"}, "notes_on_the_results": {"notes": ["On 64 k-points, with the screening and the empty bands cut off at 100 eV, G₀W₀'s gap is an unconverged 5.46 eV. Extrapolating the mesh, from 32 and 64 points, changes that by 0.00 eV. Extrapolating the basis, by runs with harder PAW files and cutoffs of up to 260 eV on a coarser mesh, and by a remainder that is fitted to higher cutoffs in small cells, changes it by +0.50 eV. The numerical error is about ±0.10 eV, mostly from the basis.", "Spin–orbit coupling changes r²SCAN's gap by under 0.02 eV.", "The remaining notes are on the crystal's structure and ground state.", "The crystal's relaxation began in space group P2_1/c with 20 atoms in the primitive cell, and ended within 0.03 Å of the higher symmetry of space group C2/m."]}, "run_times": {"this_property": ["G₀W₀@r²SCAN quasiparticle energies with their ground state, 5 runs (10 atoms): from 12 s (4 k-points, 295 bands, 100 eV screening cutoff) to 59 s (4 k-points, 1,125 bands, 260 eV screening cutoff) on 4 vCPUs, summing to 2.5 min.", "G₀W₀@r²SCAN quasiparticle energies with their ground state (10 atoms, 4×4×4 k-mesh, 295 bands, 100 eV screening cutoff): 26 s on 16 vCPUs (AMD EPYC).", "r²SCAN+SOC single point with band energies (10 atoms, 72 k-points, with a search for the band edges over many further k-points): 10 s on 16 vCPUs (AMD EPYC).", "Together these used 20 vCPU-minutes."]}}